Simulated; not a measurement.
{"film": "amorphous In–Zn oxide (In:Zn = 1:2)", "defect": "an oxygen vacancy", "method": "Plane-wave PAW DFT in VASP 6.6.1, with the potentials In_d, Ga_d_GW, Zn, O and H, at 450 eV, in a periodic amorphous cell of about 72 metal atoms, made self-consistent at the one k-point (¼, ¼, ¼). Each run begins with a rough one in PBEsol, which in a charged cell gives a BRMIX warning, as it starts from neutral atoms. Every run is a single point at a structure that r²SCAN relaxed in our DFT code, in a cell that a learned potential had quenched. A defect's structure is a minimum from a search about one site. It needn't be the lowest there, nor its charge the stable one. The cell has one defect for about 100 O, and a uniform background cancels any charge. Its O are matched to the perfect film's by the least movement, which also names any vacant site, and a distance from the defect is from the nearest of that site and its H. r²SCAN and LAK are meta-GGAs, and HSE06 is a screened hybrid. A hyperfine coupling, as ESR or ENDOR sees it, is between the cell's one unpaired electron and a nucleus, with the atoms at rest, scalar relativity and no spin–orbit coupling. It has an isotropic (Fermi contact) part and a dipolar one, and its principal values include both. The core's polarisation is included for O, and left out for the metals. The nuclear g-factors are 5.586 for ¹H, −0.758 for ¹⁷O, 1.231 for ¹¹⁵In, 1.344 for ⁶⁹Ga and 0.350 for ⁶⁷Zn, from PySCF's table. An atom's spin is that within its own sphere, so the atoms' spins add up to less than one, and H's small sphere holds only about 37% of a neutral H atom's. The spread is the share of the atoms over which the spin lies, by the participation ratio of their spins' sizes. The pattern's standard deviation is that in field of all the ESR lines together, resolved splittings included, from the couplings of all the cell's In, Ga and H, taken as those isotopes, over all directions, at a g of 2 and in a much greater field. It isn't one line's width, and where one nucleus gives most of it, ESR may see separate lines. In, Ga and Zn count as bonded to O within 2.65, 2.35 and 2.5 Å, and to H within 2.45, 2.2 and 2.25, and H to O within 1.3.", "film's_making": "The film is modelled by 7 cubic, periodic and stoichiometric cells of 156 atoms, with no surface and no hydrogen of their own. A learned potential cooled each from a melt, at 10 K/ps from 1,900 to 700 K, at no pressure. 1 more of this film's cells was dropped for beginning to crystallise. r²SCAN relaxed the cells to zero pressure, though a cube keeps a shear stress of about 1 GPa, and aged them: it put a vacancy (neutral, and +2) or a proton at each O, or a hydride beside each metal atom, relaxed, undid that and relaxed again, and kept any form that was over 0.04 eV lower with no O–O or metal–metal bond. A wider search can still find lower ones. A sputtered or ALD film isn't made so, and its structure may differ.", "known_errors": "Such a form is almost never the stable one, and many sites have none. Of about 2,100, 99% lay over the mean of the two neighbouring charges in HSE06, and a neutral H atom by 1.7 to 3.2 eV. In eight small radicals in r²SCAN, each element's largest principal values were on average within 3% of those of PySCF with all electrons. In another, whose spin lies in a p orbital of O, r²SCAN's isotropic part there was 50% too large, and HSE06's 4%. At a Zn with spin in its d shell, the core's term that is left out can exceed the isotropic coupling. In six defects' cells in r²SCAN, four k-points moved the largest isotropic coupling by at most 3%, though in three the gap closed, so a larger cell, which wasn't tried, might not hold the electron so. LAK's and HSE06's values are at r²SCAN's structure, and would differ at their own. No second code has repeated a film.", "lab_check": "Against the largest principal values at ten nuclei, of interstitial Zn in ZnSe, H in CaF₂, muonium in MgO and the radicals ZnH, GaO and InO, HSE06's median miss was 5%, with eight within 30%, which passes our bars of 15% and three quarters. r²SCAN's was 5%, and LAK's 6%. But the only Ga and In among them, in GaO and InO, were 46 and 68% too small in HSE06, 30 and 44% in r²SCAN, and 10 and 12% in LAK. We found no measured coupling of a vacancy, or in a film.", "series": "Hyperfine couplings: oxygen vacancies in amorphous In–Zn oxide (In:Zn = 1:2)", "cell": {"name": "cell 7, site 103", "atoms_with_no_defect": "In24 Zn48 O84", "side_Å": 12.44, "film's_density_g/cm³": 6.17}, "charge": "+1", "metals_about_the_vacant_site_in_the_perfect_film": "In3Zn2", "atoms_within_4_Å_of_the_defect_or_described_below,_by_their_numbers_in_this_cell,_xyz_in_Å": "the vacant site: 0.00 0.00 0.00; Zn 50: 1.42 -0.99 0.51; In 17: 0.14 0.36 -2.16; In 13: 0.16 2.30 0.74; Zn 39: -0.39 -0.73 2.33; O 118: 0.29 1.11 2.44; In 10: -2.71 -0.28 -0.07; O 142: -2.00 0.22 -1.92; O 109: 0.36 2.40 -1.38; O 133: 0.39 -2.32 1.57; O 87: -2.00 1.97 0.58; O 136: -2.30 -0.62 2.01; O 134: 2.34 2.09 0.41; O 126: -2.10 -2.34 -0.61; O 135: 2.58 -1.99 -0.58; O 143: 2.83 -0.45 1.74; O 74: -0.19 -1.49 -3.16; Zn 42: 2.48 1.93 -1.63; O 154: 2.23 0.27 -2.80; Zn 71: -1.04 -3.37 0.74; Zn 52: 2.19 0.99 2.87; Zn 51: -2.68 1.36 2.32; In 20: -1.25 -0.53 -4.84", "about_this_form": ["In r²SCAN this form's highest filled level lies over the conduction edge or within 0.6 eV of it, so in a larger cell the band may take its electrons."], "electrons": "one more than O²⁻, OH⁻, H⁻ and H₂ need", "spin's_spread": {"r²SCAN": 0.099, "LAK": 0.086, "HSE06": 0.076}, "atom_with_the_most_spin_in_its_sphere": {"r²SCAN": "Zn 50", "LAK": "Zn 50", "HSE06": "Zn 50"}, "nuclei,_which_are_any_H_and_the_atoms_with_the_most_spin_or_contact_density": [{"nucleus": "⁶⁷Zn of atom 50", "neighbours": "O at 1.89, 1.95 and 1.99 Å; nearest metal Zn at 2.58 Å", "from_the_defect_Å": 1.8, "in_the_perfect_film": "O at 1.89, 1.95, 2.01 and 2.03 Å; nearest metal Zn at 2.53 Å", "moved_from_there_Å": 0.19, "spin_in_s,_p_and_d": {"r²SCAN": "0.046 0.049 0.001", "LAK": "0.050 0.053 -0.001", "HSE06": "0.049 0.050 0.001"}, "isotropic_coupling_MHz": {"r²SCAN": 209, "LAK": 216, "HSE06": 213}, "principal_values_MHz": {"r²SCAN": [200, 200, 226], "LAK": [206, 207, 236], "HSE06": [204, 204, 230]}}, {"nucleus": "¹¹⁵In of atom 17", "neighbours": "O at 2.12, 2.17, 2.18, 2.19 and 2.20 Å; nearest metal Zn at 2.87 Å", "from_the_defect_Å": 2.19, "in_the_perfect_film": "O at 2.13, 2.15, 2.17, 2.19, 2.20 and 2.23 Å; nearest metal Zn at 2.91 Å", "moved_from_there_Å": 0.09, "spin_in_s,_p_and_d": {"r²SCAN": "0.034 0.033 0.010", "LAK": "0.034 0.036 0.010", "HSE06": "0.042 0.036 0.011"}, "isotropic_coupling_MHz": {"r²SCAN": 1014, "LAK": 940, "HSE06": 1156}, "principal_values_MHz": {"r²SCAN": [972, 973, 1098], "LAK": [892, 894, 1033], "HSE06": [1108, 1110, 1250]}}, {"nucleus": "¹⁷O of atom 109", "neighbours_(and_how_many_O_each_metal_has)": "Zn at 1.96 Å (4 O), In at 2.13 Å (5 O), Zn at 2.18 Å (5 O), In at 2.20 Å (5 O)", "from_the_defect_Å": 2.79, "in_the_perfect_film": "Zn at 1.93 Å (4 O), In at 2.13 Å (6 O), Zn at 2.15 Å (5 O), In at 2.23 Å (6 O)", "moved_from_there_Å": 0.09, "spin_in_s,_p_and_d": {"r²SCAN": "0.005 0.033 0.000", "LAK": "0.005 0.036 0.000", "HSE06": "0.006 0.033 0.000"}, "isotropic_coupling_MHz": {"r²SCAN": -44.3, "LAK": -43.8, "HSE06": -50.7}, "principal_values_MHz": {"r²SCAN": [-37.5, -37.9, -57.5], "LAK": [-37.2, -37.3, -56.8], "HSE06": [-43.3, -43.9, -65.0]}}, {"nucleus": "¹⁷O of atom 142", "neighbours_(and_how_many_O_each_metal_has)": "Zn at 1.89 Å (4 O), In at 2.04 Å (5 O), In at 2.17 Å (5 O)", "from_the_defect_Å": 2.78, "in_the_perfect_film": "Zn at 1.87 Å (4 O), In at 2.05 Å (6 O), In at 2.19 Å (6 O)", "moved_from_there_Å": 0.17, "spin_in_s,_p_and_d": {"r²SCAN": "0.003 0.034 0.000", "LAK": "0.003 0.036 0.000", "HSE06": "0.003 0.034 0.000"}, "isotropic_coupling_MHz": {"r²SCAN": -25.6, "LAK": -26.0, "HSE06": -28.1}, "principal_values_MHz": {"r²SCAN": [-18.7, -18.9, -39.1], "LAK": [-19.3, -19.3, -39.3], "HSE06": [-20.9, -21.2, -42.1]}}, {"nucleus": "¹¹⁵In of atom 13", "neighbours": "O at 2.09, 2.13, 2.16, 2.20 and 2.21 Å; nearest metal Zn at 3.14 Å", "from_the_defect_Å": 2.42, "in_the_perfect_film": "O at 2.12, 2.13, 2.21, 2.23, 2.26 and 2.26 Å; nearest metal Zn at 3.04 Å", "moved_from_there_Å": 0.19, "spin_in_s,_p_and_d": {"r²SCAN": "0.003 0.000 0.002", "LAK": "0.001 -0.001 0.002", "HSE06": "0.004 0.001 0.002"}, "isotropic_coupling_MHz": {"r²SCAN": 85, "LAK": 43, "HSE06": 100}, "principal_values_MHz": {"r²SCAN": [81, 82, 91], "LAK": [39, 40, 50], "HSE06": [95, 96, 108]}}, {"nucleus": "¹¹⁵In of atom 20", "neighbours": "O at 2.07, 2.09, 2.18, 2.21 and 2.28 Å; nearest metal Zn at 3.08 Å", "from_the_defect_Å": 5.03, "in_the_perfect_film": "O at 2.08, 2.09, 2.17, 2.21 and 2.29 Å; nearest metal Zn at 3.08 Å", "moved_from_there_Å": 0.05, "spin_in_s,_p_and_d": {"r²SCAN": "0.001 0.000 0.000", "LAK": "0.001 0.000 0.000", "HSE06": "0.001 0.000 0.000"}, "isotropic_coupling_MHz": {"r²SCAN": 44.9, "LAK": 32.3, "HSE06": 40.0}, "principal_values_MHz": {"r²SCAN": [44.4, 44.6, 45.8], "LAK": [31.7, 32.0, 33.1], "HSE06": [39.4, 39.6, 40.9]}}], "ESR_pattern's_standard_deviation_mT": {"whole": {"r²SCAN": 105.2, "LAK": 97.1, "HSE06": 119.6}, "without_the_nucleus_that_adds_most": {"r²SCAN": 14.2, "LAK": 8.7, "HSE06": 14.1}}, "run_times": ["r²SCAN single point with spin, and hyperfine couplings, in VASP (155 atoms): 2,045 s on 16 vCPUs (AMD EPYC).", "LAK single point with spin, and hyperfine couplings, in VASP (155 atoms): 1,545 s on 16 vCPUs (Intel Xeon).", "HSE06 single point with spin, and hyperfine couplings, in VASP (155 atoms): 2,806 s on 32 vCPUs (Intel Xeon)."]}